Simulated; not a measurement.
{"material": "amorphous Si₆₃Y₃₇ oxynitride with 32% N", "family": "silicate glasses and oxynitrides", "design": {"base": "Si", "second": "Y", "second_percent": 37, "third": null, "third_percent": 0, "fourth": null, "fourth_percent": 0, "nitrogen": 32}, "nominal_atomic_percent": {"N": 19.52, "O": 41.49, "Si": 24.56, "Y": 14.43}, "method": "One cell of this glass, which learned potentials quenched from the melt and DFT then relaxed. One cell's values scatter about the glass's. Springs kept the hot anions from pairing. So fast a quench leaves more disorder than a real glass has, and the composition may really crystallise or unmix. VASP then calculated the cells in r²SCAN+rVV10 at one k-point, without spin. A cell counts as relaxed if no force is over 0.15 eV/Å. A learned potential proposes how the ions follow a strain or a field, and directions in which it slides are pinned. That can leave one cell's modulus a fifth too high. The moduli are Voigt's averages, an upper bound. Neighbours are counted within 1.32 times the cation's usual distance to its three nearest anions, and their means are over the cations. The mean bond length averages each kind of bond's median. The formation energy is from the elements' crystals and molecules, whose runs had their own cutoff and k-meshes, with no correction. The electrons' responses are plain r²SCAN's. The spectrum is of independent electrons on a finer mesh, with the empty bands raised by HSE06's shift. Tauc's line is fitted where α is 30,000 to 200,000 per cm, and no gap is given where it ends well below the cells' lowest transitions. The index is at 633 nm, from ε∞ in a finite field, with that spectrum's dispersion.", "check_against_measurements": {"summary": "Against measurements on dense films and bulk glasses of oxides and oxynitrides, this method's mean error, and its root-mean-square error in a change, were: density 1% low and 5% (45 cases); Young's modulus 18% low and 21% (29 cases); index 1% high and 3% (34 cases); dielectric constant κ 3% low and 37% (76 cases); Tauc gap 13% low and 23% (31 cases, and 1 with no value). Over amorphous materials of all sorts, they were 1% high and 2% for 50 bond lengths, and 1% high and 13% for 53 coordination numbers. No formation energy or thermal conductivity was compared.", "properties": {"density": {"bar": "met", "least_change_taken_as_resolved": "12%"}, "Young's modulus": {"bar": "missed, with an error in a change of 21% (23% among films), against a bar of 11% and 64% for predicting no change", "least_change_taken_as_resolved": "26%"}, "refractive index": {"bar": "missed, with an error in a change of 4.1% among films, against a bar of 3.5% and 19% for predicting no change", "least_change_taken_as_resolved": "7%"}, "dielectric constant κ": {"bar": "missed, with an error in a change of 37% (45% among films), against a bar of 15% and 90% for predicting no change", "least_change_taken_as_resolved": "45%"}, "Tauc gap": {"bar": "missed, with an error in a change of 23%, against a bar of 9% and 39% for predicting no change", "least_change_taken_as_resolved": "26%"}, "mean bond length": {"bar": "missed, with an error in a change of 2.7% among films, against a bar of 2% and 22% for predicting no change", "least_change_taken_as_resolved": "4%"}, "mean coordination number": {"bar": "missed, with an error in a change of 13% (15% among films), against a bar of 10% and 69% for predicting no change", "least_change_taken_as_resolved": "17%"}}}, "atoms_in_the_cell": {"N": 20, "O": 41, "Si": 25, "Y": 14}, "density_g_per_cm3": 3.779, "youngs_modulus_gpa": 122.694, "mean_coordination": 4.821, "mean_bond_length_angstrom": 1.987, "formation_energy_ev_per_atom": -2.635, "bulk_modulus_gpa": 79.603, "shear_modulus_gpa": 49.35, "failures": [], "structure_from_the_learned_potential": {"cubic_cell_side_angstrom": 10.833, "positions_angstrom": {"N": [[8.521, 9.036, 10.039], [7.559, 3.585, 7.644], [4.833, 6.197, 1.44], [2.28, 5.131, 1.162], [7.207, 6.911, 0.175], [2.931, 1.401, 6.281], [0.18, 2.748, 0.077], [0.088, 9.863, 4.664], [4.772, 8.072, 8.947], [2.301, 0.428, 3.794], [4.432, 10.13, 5.077], [7.646, 6.043, 2.776], [0.903, 5.717, 4.599], [6.9, 9.343, 1.513], [5.418, 4.088, 5.978], [0.879, 7.224, 1.843], [8.703, 4.22, 9.985], [1.403, 1.268, 8.791], [1.053, 10.043, 1.918], [8.751, 2.944, 1.696]], "O": [[9.416, 0.522, 6.216], [10.31, 5.313, 0.794], [3.857, 9.629, 2.418], [9.956, 0.359, 10.166], [4.824, 2.992, 8.46], [4.091, 6.23, 7.068], [2.669, 4.333, 6.106], [3.752, 5.735, 9.75], [2.434, 8.368, 4.238], [1.631, 7.122, 7.614], [4.257, 5.874, 4.478], [0.421, 3.041, 5.976], [6.473, 3.558, 3.458], [3.987, 3.501, 0.384], [4.523, 10.605, 7.842], [0.232, 3.78, 2.631], [8.943, 8.755, 5.92], [8.317, 10.525, 3.941], [9.17, 3.571, 4.231], [5.843, 10.328, 9.92], [2.316, 9.685, 6.835], [6.538, 4.262, 0.957], [5.928, 5.39, 8.494], [9.642, 2.188, 8.49], [9.438, 8.393, 1.675], [2.19, 3.101, 4.034], [6.778, 9.243, 7.436], [6.354, 1.637, 1.525], [10.052, 6.346, 8.027], [1.195, 4.524, 8.453], [6.59, 8.304, 4.851], [1.094, 6.628, 9.971], [10.556, 1.31, 3.181], [3.13, 0.947, 0.894], [7.428, 6.718, 6.65], [4.521, 2.081, 4.128], [0.338, 8.938, 10.55], [10.795, 9.552, 8.174], [7.228, 1.872, 9.752], [6.889, 1.79, 5.369], [3.031, 9.256, 0.093]], "Si": [[0.971, 6.038, 0.637], [4.042, 5.144, 5.883], [0.019, 1.698, 9.607], [3.845, 5.144, 0.467], [7.402, 8.282, 6.268], [5.836, 2.799, 4.778], [5.569, 9.522, 8.502], [0.723, 6.026, 8.454], [5.936, 3.899, 7.664], [0.682, 10.824, 3.412], [2.999, 1.768, 4.632], [9.864, 2.775, 3.005], [9.316, 10.162, 5.115], [0.194, 8.662, 1.344], [3.644, 10.659, 6.471], [6.623, 5.87, 1.415], [10.005, 9.62, 9.588], [1.291, 4.125, 5.116], [8.037, 8.313, 0.711], [2.696, 10.281, 1.3], [4.647, 6.443, 8.582], [8.24, 2.946, 9.041], [7.024, 3.082, 1.951], [3.238, 9.765, 3.988], [9.703, 3.777, 0.393]], "Y": [[8.896, 2.6, 6.14], [6.525, 6.067, 4.589], [2.551, 2.996, 8.002], [5.138, 8.385, 0.461], [0.826, 7.877, 5.738], [8.111, 6.106, 8.908], [1.969, 2.87, 1.482], [2.667, 6.467, 3.071], [6.317, 10.164, 3.594], [7.799, 0.222, 0.249], [9.893, 5.734, 2.99], [0.727, 0.497, 6.821], [2.082, 8.825, 8.959], [5.041, 1.783, 10.414]]}}, "structure_relaxed_by_dft": {"cubic_cell_side_angstrom": 10.821, "positions_angstrom": {"N": [[8.517, 8.941, 9.954], [7.562, 3.549, 7.62], [4.84, 6.162, 1.469], [2.266, 5.125, 1.192], [7.216, 6.863, 0.174], [2.946, 1.42, 6.285], [0.187, 2.729, 0.081], [0.064, 9.836, 4.627], [4.844, 8.039, 8.952], [2.292, 0.429, 3.798], [4.431, 10.125, 5.076], [7.644, 6.016, 2.769], [0.882, 5.707, 4.645], [6.884, 9.317, 1.475], [5.41, 4.059, 5.982], [0.87, 7.244, 1.844], [8.732, 4.245, 9.953], [1.425, 1.201, 8.805], [1.06, 10.059, 1.886], [8.747, 2.942, 1.697]], "O": [[9.38, 0.498, 6.203], [10.279, 5.3, 0.851], [3.842, 9.609, 2.421], [9.93, 0.32, 10.128], [4.844, 2.966, 8.472], [4.093, 6.189, 7.088], [2.663, 4.294, 6.122], [3.752, 5.737, 9.765], [2.403, 8.363, 4.249], [1.697, 7.171, 7.664], [4.233, 5.852, 4.49], [0.409, 2.983, 5.969], [6.462, 3.556, 3.46], [3.955, 3.494, 0.378], [4.406, 10.513, 7.882], [0.231, 3.785, 2.646], [8.904, 8.737, 5.883], [8.289, 10.532, 3.91], [9.138, 3.572, 4.233], [5.867, 10.346, 9.882], [2.26, 9.706, 6.755], [6.53, 4.217, 0.944], [5.946, 5.362, 8.506], [9.659, 2.173, 8.479], [9.43, 8.467, 1.616], [2.171, 3.105, 4.038], [6.74, 9.297, 7.371], [6.372, 1.598, 1.575], [10.088, 6.388, 7.929], [1.216, 4.532, 8.398], [6.561, 8.306, 4.8], [1.034, 6.576, 9.984], [10.546, 1.313, 3.187], [3.165, 0.966, 0.918], [7.385, 6.731, 6.64], [4.499, 2.093, 4.1], [0.374, 8.944, 10.486], [10.771, 9.53, 8.093], [7.26, 1.903, 9.78], [6.86, 1.752, 5.342], [3.052, 9.277, 0.072]], "Si": [[0.95, 6.027, 0.669], [4.032, 5.114, 5.897], [0.032, 1.662, 9.608], [3.83, 5.14, 0.494], [7.354, 8.294, 6.229], [5.813, 2.788, 4.774], [5.566, 9.51, 8.493], [0.758, 6.046, 8.44], [5.945, 3.881, 7.665], [0.68, 10.807, 3.398], [2.986, 1.773, 4.631], [9.851, 2.777, 3.008], [9.289, 10.143, 5.078], [0.208, 8.676, 1.299], [3.622, 10.652, 6.453], [6.62, 5.831, 1.409], [9.992, 9.567, 9.518], [1.276, 4.109, 5.143], [8.029, 8.28, 0.676], [2.705, 10.284, 1.294], [4.663, 6.419, 8.593], [8.261, 2.958, 9.024], [7.033, 3.064, 1.964], [3.225, 9.746, 4.0], [9.698, 3.773, 0.393]], "Y": [[8.864, 2.562, 6.112], [6.491, 6.058, 4.559], [2.572, 2.975, 8.048], [5.122, 8.342, 0.478], [0.765, 7.901, 5.83], [8.141, 6.161, 8.88], [1.965, 2.859, 1.514], [2.628, 6.461, 3.119], [6.288, 10.205, 3.545], [7.803, 0.2, 0.226], [9.875, 5.729, 3.039], [0.7, 0.556, 6.789], [2.129, 8.965, 8.903], [5.07, 1.8, 10.443]]}}, "run_times": ["melt and quench on the learned potential PET-MAD-S 1.6 (with VASP's single points, to correct its pressure), 6 runs (100 atoms): 6,343 to 9,828 s each on 4 vCPUs (AMD EPYC).", "r²SCAN+rVV10 relaxation in VASP, 6 runs (100 atoms): 350 to 735 s each on 16 vCPUs (AMD EPYC, Intel Xeon).", "r²SCAN response to a field in VASP, 4 runs (100 atoms): 838 to 1,908 s each on 16 vCPUs (AMD EPYC, Intel Xeon).", "r²SCAN+rVV10 force constants in VASP, 4 runs (100 atoms): 609 to 741 s each on 16 vCPUs (AMD EPYC).", "r²SCAN+rVV10 elastic constants in VASP, 6 runs (100 atoms): 901 to 1,530 s each on 16 vCPUs (AMD EPYC, Intel Xeon).", "HSE06 levels in VASP, 4 runs (100 atoms): 186 to 265 s each on 16 vCPUs (AMD EPYC).", "r²SCAN optical spectrum in VASP, 4 runs (100 atoms): 461 to 823 s each on 16 vCPUs (AMD EPYC, Intel Xeon)."]}